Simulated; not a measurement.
{"formula": "K2Ca(SO4)2·H2O", "space_group": "P2_1/m", "property": "dielectric response", "method": {"name": "r²SCAN perturbation theory, at 0 K", "program": "dft"}, "notes": ["Harmonic stretches of bonds to H lie several per cent above the real ones.", "Any group that turns in the real crystal, and would add to the static permittivity, is held here in one orientation.", "The indices and the reflectance, at normal incidence, hold well below the gap and above the vibrations, and the polarisability is by Clausius and Mossotti's relation. A single permittivity is a mean over directions, and the single index and the reflectance follow from the mean electronic permittivity. The principal indices are listed lowest first, and the birefringence is their spread.", "Tensors have x along a and y in the plane of a and b, and a Born tensor is that of the atom at its site's listed position, with a row for each direction of the field. An element's sites are numbered in the structure's order.", "The listed frequencies are harmonic, at Γ and transverse, with each degenerate set given once. Stability away from Γ wasn't calculated.", "The remaining notes are on the crystal's structure and ground state.", "The gap in r²SCAN is typically 20 to 30% too narrow, by our tests."], "structure": {"cell": {"a": 6.23, "b": 7.119, "c": 9.741, "beta": 103.94}, "sites": [["K", "4f", 0.1954, 0.0078, 0.3359], ["Ca", "2e", 0.3333, 0.25, 0.9673], ["H", "4f", 0.4038, 0.6397, 0.7518], ["S", "2e", 0.2665, 0.25, 0.6381], ["S", "2e", 0.8393, 0.25, 0.9886], ["O", "2e", 0.0182, 0.25, 0.1183], ["O", "2e", 0.0525, 0.25, 0.5314], ["O", "2e", 0.4499, 0.25, 0.5657], ["O", "2e", 0.5009, 0.25, 0.2231], ["O", "2e", 0.9427, 0.25, 0.8664], ["O", "4f", 0.2804, 0.0828, 0.7317], ["O", "4f", 0.3063, 0.5832, 0.0199]], "relaxed_in": "r²SCAN", "starting_structure": "a measured one from the Crystallography Open Database"}, "values": {"static_permittivity": 6.3, "electronic_permittivity": 2.34, "ionic_permittivity": 3.96, "refractive_index": 1.53, "principal_refractive_indices": [1.517, 1.533, 1.534], "birefringence": 0.017, "reflectance_below_the_gap": 0.044, "electronic_polarisability_Å3_per_formula_unit": 15.4, "static_permittivity_tensor": [[6.96, 0, -0.47], [0, 6.13, 0], [-0.47, 0, 5.8]], "electronic_permittivity_tensor": [[2.35, 0, 0], [0, 2.35, 0], [0, 0, 2.3]], "born_charges_e": [{"site": "K", "mean": 1.2, "tensor": [[1.17, -0.02, 0.01], [0.03, 1.16, 0.08], [0, 0.11, 1.28]]}, {"site": "Ca", "mean": 2.42, "tensor": [[2.7, 0, 0], [0, 2.35, 0], [0.03, 0, 2.22]]}, {"site": "H", "mean": 0.62, "tensor": [[0.4, 0.26, 0], [0.31, 1.08, 0.17], [0.03, 0.2, 0.39]]}, {"site": "S1", "mean": 3.26, "tensor": [[3.15, 0, -0.02], [0, 3.02, 0], [-0.1, 0, 3.6]]}, {"site": "S2", "mean": 3.39, "tensor": [[3.79, 0, -0.04], [0, 3.42, 0], [-0.06, 0, 2.95]]}, {"site": "O1", "mean": -1.37, "tensor": [[-1.46, 0, -0.5], [0, -0.98, 0], [-0.44, 0, -1.66]]}, {"site": "O2", "mean": -1.38, "tensor": [[-1.55, 0, -0.45], [0, -0.97, 0], [-0.48, 0, -1.62]]}, {"site": "O3", "mean": -1.38, "tensor": [[-1.86, 0, 0.39], [0, -0.94, 0], [0.46, 0, -1.33]]}, {"site": "O4", "mean": -1.15, "tensor": [[-0.88, 0, 0.04], [0, -1.5, 0], [-0.01, 0, -1.07]]}, {"site": "O5", "mean": -1.44, "tensor": [[-1.76, 0, 0.53], [0, -0.97, 0], [0.48, 0, -1.61]]}, {"site": "O6", "mean": -1.48, "tensor": [[-0.98, 0.03, 0.04], [0.03, -1.92, 0.57], [0.06, 0.52, -1.55]]}, {"site": "O7", "mean": -1.52, "tensor": [[-1.66, 0.53, -0.02], [0.56, -2.03, -0.03], [-0.02, -0.04, -0.86]]}], "infrared_active_frequencies_cm-1": [72, 74, 76, 91, 101, 109, 123, 131, 133, 138, 148, 159, 164, 178, 187, 190, 210, 221, 249, 253, 283, 430, 433, 468, 501, 590, 592, 600, 602, 624, 634, 648, 782, 788, 975, 997, 1083, 1085, 1115, 1121, 1139, 1188, 1648, 3456, 3466], "permittivity_that_each_adds": [0.08, 0.26, 0.04, 0.02, 0.09, 0.47, 0.04, 0.43, 0.14, 0.04, 0.21, 0.03, 0.02, 0.38, 0.33, 0.08, 0.1, 0.12, 0.14, 0.26, 0.12, 0.0, 0.0, 0.0, 0.0, 0.02, 0.05, 0.02, 0.02, 0.03, 0.02, 0.02, 0.05, 0.0, 0.0, 0.0, 0.01, 0.1, 0.09, 0.04, 0.04, 0.02, 0.0, 0.0, 0.02], "other_optical_frequencies_cm-1": [75, 78, 86, 88, 95, 100, 112, 118, 121, 121, 131, 137, 143, 148, 148, 164, 176, 182, 185, 204, 209, 249, 250, 282, 421, 434, 465, 486, 593, 597, 601, 616, 630, 635, 652, 789, 795, 975, 1001, 1077, 1114, 1136, 1138, 1139, 1169, 1645, 3452, 3466], "highest_polar_longitudinal_frequency_cm-1": 3500}, "measured": ["Measured: size of the birefringence 0.017 (syngenite)."], "ground_state": {"method": "r²SCAN", "program": "dft", "energy_above_hull_meV_per_atom": 0, "magnetic_order": "none"}, "notes_on_the_results": {"notes": ["Of the 3.96 that the ions add to the mean permittivity, 0.47 comes from the vibration at 109 cm⁻¹ (kinetic energy 58% O, 25% K and 11% Ca), 0.43 from that at 131 cm⁻¹ (45% O, 36% K and 17% S) and 0.38 from that at 178 cm⁻¹ (36% K, 35% O and 21% Ca). The lowest vibration that adds 0.1 or more is at 74 cm⁻¹ (42% O, 36% K, 11% Ca and 11% S), and adds 0.26. The polar vibrations' mean frequency, weighted by what each adds and taken over inverse squares, is 142 cm⁻¹. That leaves out those under 74 cm⁻¹, which together add only 0.08.", "The lowest optical vibration's kinetic energy is 50% K and 41% O, and the highest one's 92% H.", "The structure's symmetry forbids piezoelectricity."], "on_the_method": {"known_error": "In our tests against measurements, in r²SCAN, electronic permittivities of main-group and closed-shell compounds were typically 4% too high (65 crystals), and static ones under 20 were 4% off (85, mostly measured at room temperature), but no tested crystal was molecular or hydrogen-bonded."}}, "run_times": {"this_property": ["r²SCAN DFPT Γ-point phonons, permittivity and Born charges with their ground state (32 atoms, 24 k-points, further k-points of its own for the field's response): 45 s on 16 vCPUs (AMD EPYC)."]}}